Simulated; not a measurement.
{"formula": "AgInTeSe", "space_group": "Cc", "property": "point defect", "of": {"defect": "Ag vacancy"}, "method": {"name": "HSE06 supercell at one k-point, with the atoms held where r²SCAN+rVV10 left them after a search in PBEsol, and corrected for its size", "program": "VASP 6.6.1, with our DFT code for the band gap and the permittivities, and pydefect 0.10.1 for the correction"}, "notes": ["A shallow level's depth isn't the hybrid's own, since the model takes its mass and permittivity from the study in r²SCAN.", "The remaining notes are on the crystal's structure and ground state.", "r²SCAN+rVV10 puts Cu's and Ag's filled d levels too high, so such a compound's gap is typically 0.6 to 1.1 eV too narrow, and can close.", "With spin–orbit coupling a gap in r²SCAN+rVV10 is usually too narrow, so it needn't be nearer the real one than the gap without."], "caution": "Some of these results are doubtful; see the notes after them.", "values": {"host_band_gap_eV": 0.92, "stable_charges": [0, -1], "transition_levels": [{"charges": "0/-1", "above_valence_band_eV": 0.04, "below_conduction_band_eV": 0.88, "kind": "shallow acceptor"}]}, "structure": {"cell": {"a": 8.888, "b": 8.899, "c": 7.527, "beta": 125.23}, "sites": [["Ag", "4a", 0, 0.1396, 0], ["In", "4a", 0.0198, 0.383, 0.4984], ["Te", "4a", 0.135, 0.1214, 0.7482], ["Se", "4a", 0.1362, 0.3796, 0.2495]], "relaxed_in": "r²SCAN+rVV10", "starting_structure": "a calculated one from the Open Quantum Materials Database"}, "ground_state": {"method": "r²SCAN+rVV10", "program": "our DFT code", "energy_above_hull_meV_per_atom": 7, "magnetic_order": "none"}, "notes_on_the_results": {"notes": ["Charges from +1 to −1 were calculated, in a supercell of 48 atoms whose images lie 11.7 Å apart. There, at one mean-value k-point, away from Γ, VASP relaxed six defect structures with PBEsol, and then, with r²SCAN+rVV10, the best at each charge that the defect held. A relaxation stops, often at its first step in the second functional, once it is predicted to gain under 4 meV more in the first or 8 meV in the second, and that gain is counted. One that runs out of steps may have up to 50 meV left. The size correction (after Kumagai and Oba) uses a static permittivity of 10.3 to 11.2 by axis, from our DFT code's perturbation theory with r²SCAN. That functional gives this crystal a direct gap of only 0.48 eV, so the permittivity is a rough one, from a coarse k-mesh that avoids the points of high symmetry.", "VASP then ran HSE06 on two of the defect's structures and on the perfect cell, with the atoms held. Those are the states that were stable in r²SCAN or might become so, and the hybrid hasn't tested any other charge. The valence-band top is the perfect cell's highest level, moved by r²SCAN's step from its k-point to the true top, and the gap of 0.9 eV is HSE06's by our DFT code. These values leave out spin–orbit coupling, which narrows the ground state's gap by 0.10 eV.", "As the Fermi level rises through the gap, the defect's charge goes from 0 to −1. (0/−1) is shallow: no deeper state of its hole was found, and a hydrogen-like model with a calculated band mass of 0.37 free-electron masses binds it by roughly 0.045 eV. No positive state was found to be stable in the gap.", "Counting from the valence-band top, the study from r²SCAN+rVV10's energies, in the same gap, has (0/−1) shallow, about 0.045 eV from the valence-band top by a hydrogen-like model.", "At a charge of −1, its 2 nearest Se (at first 2.64 Å away) move about 0.15 Å inwards, and its 2 nearest Te (at first 2.78 Å away) move about 0.25 Å inwards.", "In HSE06 some of the charge is in a band at a charge of 0, so that state is left out.", "These further numbers aren't settled. A state at a charge of 0 isn't counted, since some of the charge is in a band. If it is counted, then by HSE06's own states, at 0 and −1, (0/−1) lies 0.04 eV inside the valence band. The energy of so spread a hole depends on the cell. At its one k-point, the perfect crystal's highest filled level lies 0.23 eV below the valence-band top, and the hole gains up to 0.09 eV by exchange with itself."], "on_the_method": {"known_error": "This sort of defect wasn't checked systematically, but donors' levels deeper than 0.1 eV were 0.3 eV from measured ones on average, and anion vacancies' 0.5 eV."}}, "run_times": {"this_property": ["Our DFT code, r²SCAN single point, 2 runs (8 atoms): 12 s (36 k-points) and 30 s (180 k-points) on 4 vCPUs (AMD EPYC).", "Our DFT code, r²SCAN single point with band energies (8 atoms, 100 k-points, bands at 146 k-points): 18 s on 16 vCPUs (AMD EPYC).", "Our DFT code, r²SCAN single point with band energies (8 atoms, 100 k-points, bands at 5 k-points): 19 s on 4 vCPUs (AMD EPYC).", "Our DFT code, HSE06 single point with band energies (8 atoms, 75 k-points, bands at 1 k-point): 2.7 min on 16 vCPUs (AMD EPYC).", "Our DFT code, HSE06 single point (8 atoms, 75 k-points): 2.3 min on 16 vCPUs (AMD EPYC).", "Our DFT code, r²SCAN single point with band energies (8 atoms, 75 k-points, bands at 4 k-points): 14 s on 4 vCPUs (AMD EPYC).", "Our DFT code, r²SCAN DFPT permittivity and Born charges with their ground state (8 atoms, 32 k-points): 2.3 min on 16 vCPUs (AMD EPYC).", "Our DFT code, r²SCAN DFPT Γ-point phonons with their ground state (8 atoms, 32 k-points): 12 min on 16 vCPUs (AMD EPYC).", "pydefect, finite-size charge corrections, 6 runs: 2 s each on 4 vCPUs (AMD EPYC), summing to 12 s.", "Its runs, timed or not, include those on the perfect crystal, and the semilocal search for the defect's structures."]}}